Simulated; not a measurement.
{"formula": "Cs2ZrMo3O12", "space_group": "C2/c", "property": "refractive index and optical absorption", "method": {"name": "r²SCAN by independent particles, moved to HSE06's gap, without excitons, local fields, phonons or spin–orbit coupling", "program": "dft", "known_error": "In our tests on 54 crystals with direct gaps over 1.2 eV, it missed the refractive index measured below the gap by 3% on average, while Abbe numbers were about a quarter too high, and absorption near the edge was often only half the measured."}, "notes": ["The onsets share the error of HSE06's gap. In our tests on 35 oxides of early transition metals to which it gave over 4 eV, HSE06's gap was always wider than the measured one, mostly an edge of absorption, by 1.0 eV on average.", "Coordinates of k are in the reciprocal axes of the conventional cell.", "The remaining notes are on the crystal's structure and ground state.", "In a wide-gap oxide of Ti, V, Nb, Ta, Mo or W, the gap in r²SCAN is typically 0 to 15% below the measured edge of absorption, by our tests."], "structure": {"cell": {"a": 19.447, "b": 6.986, "c": 10.843, "beta": 105.52}, "sites": [["Cs", "8f", 0.1663, 0.4656, 0.0644], ["Zr", "4a", 0, 0, 0], ["Mo", "4e", 0, 0.6111, 0.25], ["Mo", "8f", 0.1311, 0.0966, 0.3207], ["O", "8f", 0.011, 0.2427, 0.8924], ["O", "8f", 0.074, 0.4672, 0.2684], ["O", "8f", 0.077, 0.1404, 0.4316], ["O", "8f", 0.0814, 0.0972, 0.1525], ["O", "8f", 0.1665, 0.1296, 0.8548], ["O", "8f", 0.2036, 0.2484, 0.3471]], "relaxed_in": "r²SCAN", "starting_structure": "a calculated one from the Materials Cloud three-dimensional crystals database, as copied in the data set Massive Atomic Diversity"}, "values": {"refractive_index_at_long_wavelengths": 1.84, "electronic_permittivity": 3.4, "refractive_index_at_589_nm": 1.89, "refractive_index_at_589_nm_by_polarisation": {"along c": 1.85, "along b": 1.89, "perpendicular to the bc plane": 1.91}, "birefringence_at_long_wavelengths": 0.055, "birefringence_at_589_nm": 0.059, "abbe_number": 29, "onset_of_direct_absorption_at_1_per_μm_eV": 5.22, "onset_above_band_gap_eV": 0.09, "onset_of_direct_absorption_at_10_per_μm_eV": 5.38, "direct_absorption_at_589_nm_per_μm": 0, "efficiency_of_an_ideal_solar_cell_0.5_μm_thick_by_direct_absorption_percent": 0.0}, "ground_state": {"method": "r²SCAN", "program": "dft", "energy_above_hull_meV_per_atom": 0, "magnetic_order": "none"}, "notes_on_the_results": {"notes": ["Every transition is moved up by 1.03 eV, which makes the least direct gap 5.15 eV, as in HSE06. The band gap in HSE06 is 5.12 eV, and without phonons nothing is absorbed between the two.", "The transition across r²SCAN's least direct gap, at the zone-boundary point k = (1, 0, 0), is forbidden or nearly so: its Kane energy 2|p|²/m is under 0.01 eV. The first transition at that point whose mean Kane energy is 1 eV or more lies 0.65 eV higher.", "The polarisations' onsets lie close together: their spread, from where one reaches 1 per μm to where all do, is 0.08 eV.", "Up to 12 eV, the mean ε₂, smoothed by 0.1 eV, has peaks of 6.1 at 6.2 eV and 3.5 at 9.7 eV."]}, "run_times": {"this_property": ["HSE06 single point with band energies (36 atoms, 9 k-points, bands at 5 k-points): 39 s on 16 vCPUs (AMD EPYC).", "r²SCAN single point with independent-particle optics (36 atoms, 30 k-points, 321 bands, k·p interpolation between the k-points): 65 s on 16 vCPUs (AMD EPYC).", "r²SCAN single point with independent-particle optics (36 atoms, 30 k-points, 1 k-point for the optics, 112 empty bands): 22 s on 16 vCPUs (AMD EPYC).", "Together these used 34 vCPU-minutes."]}}